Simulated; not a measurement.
{"material": "PbSnO₃/PbSn₀.₅Ti₀.₅O₃ on PbSn₀.₅Ti₀.₅O₃(001)", "family": "junctions of perovskite oxides", "design": {"substrate": "PbSn0.5Ti0.5O3", "face": "001", "first": "PbSnO3", "second": "PbSn0.5Ti0.5O3"}, "junction": "PbSnO₃/PbSn₀.₅Ti₀.₅O₃ on PbSn₀.₅Ti₀.₅O₃(001)", "structure": "perovskite", "substrate": "PbSn₀.₅Ti₀.₅O₃", "face": "(001)", "method": {"program": "dft", "version": "0.2.0 for most permittivities and relaxations of superlattices", "settings": "PAW at 520 eV. Each layer is relaxed in r²SCAN as a strained bulk crystal. Its band edges are those of a dielectric-dependent hybrid, which is PBE0 with its share of exact exchange set once to the inverse of the layer's electronic permittivity in r²SCAN. r²SCAN adds the shifts from a finer k-mesh and from spin–orbit coupling. The potentials at the atoms of an r²SCAN superlattice line up the two layers, whose middles are held while the interfaces relax, and the barriers are the mean of its two interfaces'."}, "check_against_measurements": {"summary": "The barrier for holes was compared with five measured junctions (Schafranek et al., 2011; Treske et al., 2015; Baniecki et al., 2017; Kim et al., 2019; Hoffmann et al., 2026), which are too few for a verdict. Two of the five are photoemission values that their authors think 0.3 and 0.4 eV too small, and two more junctions were left out since laboratories disagree. Its mean error was 0.58 eV in a value, more than the measured values' mean size of 0.34 eV, and 0.43 eV in a change between two junctions, which beats predicting no change (0.73 eV) only through one of the five. Two barriers calculated as 1.1 eV were measured as 0.16 and 0.30 eV, and one calculated as −0.54 eV as 0.15 eV. HSE06, which hadn't been chosen beforehand, did better on the same five, with 0.37 eV in a value and 0.16 eV in a change. The barrier for electrons did worse than predicting no change, with a mean error of 1.2 eV on six junctions, whose values were derived from valence offsets and gaps, or from tunnelling fits that their authors call underestimates (Kim et al., 2017 and 2019; Cho et al., 2021). Alloys and the gaps are unchecked.", "properties": {"barrier for holes": {"bar": "missed, with too few cases, an error in a change of 0.43 eV, against a bar of 0.35 and 0.73 for predicting no change, and an error in a value of 0.58 eV, against a bar of 0.17", "least_change_taken_as_resolved": "0.75 eV"}}, "failed": {"barrier for electrons": "an error in a change of 0.83 eV, against a bar of 0.13 and 0.27 for predicting no change"}}, "warnings": "An alloy is one small ordered cell, the interfaces are undoped, and the atoms don't vibrate. Whether a layer could be grown, or would relax its strain, separate or take another structure, is untested. Each bulk layer keeps a centre of inversion, so a ferroelectric is calculated unpolarised. The superlattice's free planes can polarise. In five junctions with a titanate, barring their moves in the plane changed the r²SCAN line-up by up to 0.05 eV. Relaxed in the DFT code's r²SCAN, eleven alloys' lattice constants lay from 0.1% below to 0.8% above the interpolated ones, so an alloy's strains can be out by that much. Two B cations in equal amounts are in rock-salt order, whose gap may be far from a random alloy's. The layers share an AO plane at one interface and a BO₂ plane at the other, and the barriers are the mean of the two. Those planes leave no charge even where the cations' valences differ, so any electron gas is left out.", "definitions": "The barrier for electrons is the second layer's conduction edge less the first's, and that for holes is the first's valence edge less the second's. Of the four methods, the last is the result, and the only one that the check against measurements speaks of. The substrate only sets the lattice in the plane. Strain is positive under tension, against a lattice that in an alloy is interpolated linearly between calculated ones.", "barriers_from_the_first_layer_into_the_second_eV": {"r²SCAN": {"electrons": 0.589, "holes": -0.172}, "HSE06": {"electrons": 0.682, "holes": -0.261}, "dielectric-dependent hybrid": {"electrons": 0.62, "holes": -0.343}, "that hybrid with spin–orbit coupling": {"electrons": 0.477, "holes": -0.347}}, "calculated_alignment": "staggered (type II)", "layers": [{"material": "PbSnO₃", "is_an_ordered_model_of_an_alloy": false, "strains_along_the_cell_vectors_in_the_plane_percent": [-1.68, -1.68], "principal_strains_in_the_plane_percent": [-1.68, -1.68], "strain_along_the_growth_percent": 2.13, "mean_bonds_A": {"Sn–O": 2.058}, "mean_B_O_B_angles_degrees": {"in the plane": 157.4, "across the plane": 167.5}, "electronic_permittivity_r2scan": 5.57, "share_of_exact_exchange": 0.18, "orbitals_of_the_edges_r2scan": {"valence": {"O 2p": 0.759, "Pb 6s": 0.223, "Pb 6p": 0.007}, "conduction": {"O 2s": 0.134, "O 2p": 0.246, "Sn 5s": 0.577, "Pb 6s": 0.041}}, "gap_eV": {"r²SCAN": 2.342, "HSE06": 3.034, "dielectric-dependent hybrid": 3.182, "that hybrid with spin–orbit coupling": 3.168}, "structure_before_relaxing_A": {"symbols": ["O", "O", "O", "O", "O", "O", "O", "O", "O", "O", "O", "O", "Sn", "Sn", "Sn", "Sn", "Pb", "Pb", "Pb", "Pb"], "cell": [[5.662, 0.0, 0.0], [0.0, 5.662, 0.0], [0.0, 0.0, 8.227428]], "positions": [[1.27395, 1.55705, -0.205697], [4.10495, 1.27395, 0.205697], [1.55705, 4.38805, -0.205697], [4.38805, 4.10495, 0.205697], [0.283084, 0.0, 2.056857], [2.547916, 2.831, 2.056857], [1.55705, 1.27395, 4.319411], [4.38805, 1.55705, 3.908017], [1.27395, 4.10495, 4.319411], [4.10495, 4.38805, 3.908017], [-0.283084, 0.0, 6.170571], [3.114084, 2.831, 6.170571], [0.0, 0.0, 0.0], [2.831, 2.831, 0.0], [0.0, 0.0, 4.113714], [2.831, 2.831, 4.113714], [2.831, 0.0, 2.056857], [0.0, 2.831, 2.056857], [2.831, 0.0, 6.170571], [0.0, 2.831, 6.170571]]}, "structure_after_relaxing_A": {"symbols": ["O", "O", "O", "O", "O", "O", "O", "O", "O", "O", "O", "O", "Sn", "Sn", "Sn", "Sn", "Pb", "Pb", "Pb", "Pb"], "cell": [[5.662, 0.0, 0.0], [0.0, 5.662, 0.0], [0.0, -0.06528, 8.317499]], "positions": [[1.142307, 1.621807, 8.210549], [3.973307, 1.143913, 0.10695], [1.688693, 4.452807, 8.210549], [4.519693, 3.974913, 0.10695], [0.227656, -0.01632, 2.079375], [2.603344, 2.81468, 2.079375], [1.688693, 1.111273, 4.2657], [4.519693, 1.654447, 4.051799], [1.142307, 3.942273, 4.2657], [3.973307, 4.485447, 4.051799], [5.434344, -0.04896, 6.238125], [3.058656, 2.78204, 6.238125], [-0.0, 0.0, -0.0], [2.831, 2.831, -0.0], [-0.0, -0.03264, 4.15875], [2.831, 2.79836, 4.15875], [2.767015, -0.01632, 2.079375], [0.063985, 2.81468, 2.079375], [2.894985, -0.04896, 6.238125], [-0.063985, 2.78204, 6.238125]]}}, {"material": "PbSn₀.₅Ti₀.₅O₃", "is_an_ordered_model_of_an_alloy": true, "strains_along_the_cell_vectors_in_the_plane_percent": [0.0, 0.0], "principal_strains_in_the_plane_percent": [0.0, 0.0], "strain_along_the_growth_percent": -0.33, "mean_bonds_A": {"Sn–O": 2.061, "Ti–O": 1.969}, "mean_B_O_B_angles_degrees": {"in the plane": 166.6, "across the plane": 164.1}, "electronic_permittivity_r2scan": 6.36, "share_of_exact_exchange": 0.157, "orbitals_of_the_edges_r2scan": {"valence": {"O 2p": 0.714, "Pb 6s": 0.276}, "conduction": {"O 2s": 0.193, "O 2p": 0.041, "Sn 5s": 0.128, "Ti 4s": 0.005, "Ti 3d": 0.403, "Pb 6p": 0.228}}, "gap_eV": {"r²SCAN": 2.758, "HSE06": 3.456, "dielectric-dependent hybrid": 3.459, "that hybrid with spin–orbit coupling": 3.298}, "structure_before_relaxing_A": {"symbols": ["O", "O", "O", "O", "O", "O", "O", "O", "O", "O", "O", "O", "Sn", "Ti", "Ti", "Sn", "Pb", "Pb", "Pb", "Pb"], "cell": [[5.662, 0.0, 0.0], [0.0, 5.662, 0.0], [0.0, 0.0, 8.007]], "positions": [[1.27395, 1.55705, -0.200182], [4.10495, 1.27395, 0.200182], [1.55705, 4.38805, -0.200182], [4.38805, 4.10495, 0.200182], [0.28309, 0.0, 2.00175], [2.54791, 2.831, 2.00175], [1.27395, 1.55705, 4.203682], [4.10495, 1.27395, 3.803318], [1.55705, 4.38805, 4.203682], [4.38805, 4.10495, 3.803318], [-0.28309, 0.0, 6.00525], [3.11409, 2.831, 6.00525], [0.0, 0.0, 0.0], [2.831, 2.831, 0.0], [0.0, 0.0, 4.0035], [2.831, 2.831, 4.0035], [2.831, 0.0, 2.00175], [0.0, 2.831, 2.00175], [2.831, 0.0, 6.00525], [0.0, 2.831, 6.00525]]}, "structure_after_relaxing_A": {"symbols": ["O", "O", "O", "O", "O", "O", "O", "O", "O", "O", "O", "O", "Sn", "Ti", "Ti", "Sn", "Pb", "Pb", "Pb", "Pb"], "cell": [[5.662, 0.0, 0.0], [0.0, 5.662, 0.0], [-0.02824, 0.0, 7.980373]], "positions": [[1.36568, 1.500581, 7.759483], [4.156462, 1.389417, 0.221026], [1.477299, 4.272583, 7.759347], [4.26808, 4.161419, 0.22089], [0.270528, 0.007151, 2.044269], [2.546352, 2.838151, 1.945918], [1.311342, 1.441583, 4.211213], [4.2108, 1.330419, 3.769296], [1.42296, 4.331581, 4.211077], [4.322419, 4.220417, 3.76916], [5.363232, -0.007151, 5.936104], [3.087408, 2.823849, 6.034456], [0.0, -0.0, 0.0], [2.831, 2.831, 0.0], [-0.01412, -0.0, 3.990187], [2.81688, 2.831, 3.990187], [2.86524, -0.021586, 1.991789], [-0.04836, 2.809414, 1.998397], [2.76852, 0.021586, 5.988584], [0.02012, 2.852586, 5.981976]]}}], "superlattice": {"thicknesses_A": {"PbSn₀.₅Ti₀.₅O₃": 21.9, "PbSnO₃": 27.0}, "atoms_held": [1, 3, 6, 8, 11, 14, 17, 20, 23, 26, 29, 31, 34, 36, 39, 42, 45, 48, 51, 53, 56, 59, 63, 66, 70, 73, 76, 79, 82, 85, 89, 92, 95, 98, 102, 105, 108, 111, 115, 118], "structure_before_relaxing_A": {"symbols": ["O", "O", "O", "O", "O", "O", "O", "O", "O", "O", "O", "O", "O", "O", "O", "O", "O", "O", "O", "O", "O", "O", "O", "O", "O", "O", "O", "O", "O", "O", "O", "O", "O", "Sn", "Sn", "Sn", "Ti", "Ti", "Ti", "Ti", "Ti", "Sn", "Sn", "Sn", "Pb", "Pb", "Pb", "Pb", "Pb", "Pb", "Pb", "Pb", "Pb", "Pb", "Pb", "O", "O", "O", "O", "O", "O", "O", "O", "O", "O", "O", "O", "O", "O", "O", "O", "O", "O", "O", "O", "O", "O", "O", "O", "O", "O", "O", "O", "O", "O", "O", "O", "O", "O", "O", "O", "O", "O", "O", "Sn", "Sn", "Sn", "Sn", "Sn", "Sn", "Sn", "Sn", "Sn", "Sn", "Sn", "Sn", "Sn", "Pb", "Pb", "Pb", "Pb", "Pb", "Pb", "Pb", "Pb", "Pb", "Pb", "Pb", "Pb", "Pb"], "cell": [[5.662, 0.0, 0.0], [0.0, 5.662, 0.0], [-0.07766, -0.21216, 48.977898]], "positions": [[1.31626, 1.288421, 48.757007], [1.36568, 1.500581, 7.759483], [1.33744, 1.500581, 15.739856], [4.128222, 1.389417, 8.201399], [4.099982, 1.389417, 16.181772], [1.427879, 4.060423, 48.756871], [1.477299, 4.272583, 7.759347], [1.449059, 4.272583, 15.73972], [4.23984, 4.161419, 8.201263], [4.2116, 4.161419, 16.181636], [0.270528, 0.007151, 2.044269], [0.242288, 0.007151, 10.024642], [0.214048, 0.007151, 18.005015], [2.546352, 2.838151, 1.945918], [2.518112, 2.838151, 9.926291], [2.489872, 2.838151, 17.906664], [1.311342, 1.441583, 4.211213], [1.283102, 1.441583, 12.191586], [1.254862, 1.441583, 20.171959], [4.2108, 1.330419, 3.769296], [4.18256, 1.330419, 11.749669], [4.15432, 1.330419, 19.730042], [1.42296, 4.331581, 4.211077], [1.39472, 4.331581, 12.19145], [1.36648, 4.331581, 20.171823], [4.322419, 4.220417, 3.76916], [4.294179, 4.220417, 11.749533], [4.265939, 4.220417, 19.729906], [5.363232, -0.007151, 5.936104], [5.334992, -0.007151, 13.916477], [3.087408, 2.823849, 6.034456], [3.059168, 2.823849, 14.014829], [3.030928, 2.823849, 21.995202], [-0.0, -0.0, -0.0], [5.63376, -0.0, 7.980373], [5.60552, -0.0, 15.960746], [2.80276, 2.831, 7.980373], [2.77452, 2.831, 15.960746], [5.64788, -0.0, 3.990187], [5.61964, -0.0, 11.97056], [5.5914, -0.0, 19.950933], [2.81688, 2.831, 3.990187], [2.78864, 2.831, 11.97056], [2.7604, 2.831, 19.950933], [2.86524, 5.640414, 1.991789], [2.837, -0.021586, 9.972162], [2.80876, -0.021586, 17.952535], [5.61364, 2.809414, 1.998397], [5.5854, 2.809414, 9.97877], [5.55716, 2.809414, 17.959143], [2.76852, 0.021586, 5.988584], [2.74028, 0.021586, 13.968957], [0.02012, 2.852586, 5.981976], [-0.00812, 2.852586, 13.962349], [5.62564, 2.852586, 21.942722], [1.064647, 1.670767, 23.91845], [1.064647, 1.605487, 32.235949], [1.064647, 1.540207, 40.553448], [3.895647, 1.127593, 24.13235], [3.895647, 1.062313, 32.449849], [3.895647, 0.997033, 40.767348], [3.973307, 1.143913, 0.10695], [1.611033, 4.501767, 23.91845], [1.611033, 4.436487, 32.235949], [1.611033, 4.371207, 40.553448], [4.442033, 3.958593, 24.13235], [4.442033, 3.893313, 32.449849], [4.442033, 3.828033, 40.767348], [4.519693, 3.974913, 0.10695], [0.149996, -0.03264, 26.104775], [0.149996, -0.09792, 34.422274], [0.149996, -0.1632, 42.739773], [2.525684, 2.79836, 26.104775], [2.525684, 2.73308, 34.422274], [2.525684, 2.6678, 42.739773], [1.611033, 1.094953, 28.2911], [1.611033, 1.029673, 36.608599], [1.611033, 0.964393, 44.926098], [4.442033, 1.638127, 28.077199], [4.442033, 1.572847, 36.394698], [4.442033, 1.507567, 44.712197], [1.064647, 3.925953, 28.2911], [1.064647, 3.860673, 36.608599], [1.064647, 3.795393, 44.926098], [3.895647, 4.469127, 28.077199], [3.895647, 4.403847, 36.394698], [3.895647, 4.338567, 44.712197], [5.356684, -0.0, 21.946026], [5.356684, -0.06528, 30.263525], [5.356684, -0.13056, 38.581024], [5.356684, -0.19584, 46.898523], [2.980996, 2.76572, 30.263525], [2.980996, 2.70044, 38.581024], [2.980996, 2.63516, 46.898523], [5.58434, -0.01632, 24.0254], [5.58434, -0.0816, 32.342899], [5.58434, -0.14688, 40.660398], [2.75334, 2.81468, 24.0254], [2.75334, 2.7494, 32.342899], [2.75334, 2.68412, 40.660398], [2.831, 2.831, -0.0], [5.58434, -0.04896, 28.18415], [5.58434, -0.11424, 36.501649], [5.58434, -0.17952, 44.819148], [2.75334, 2.78204, 28.18415], [2.75334, 2.71676, 36.501649], [2.75334, 2.65148, 44.819148], [2.689355, -0.03264, 26.104775], [2.689355, -0.09792, 34.422274], [2.689355, -0.1632, 42.739773], [-0.013675, 2.79836, 26.104775], [-0.013675, 2.73308, 34.422274], [-0.013675, 2.6678, 42.739773], [2.817325, -0.0, 21.946026], [2.817325, -0.06528, 30.263525], [2.817325, -0.13056, 38.581024], [2.817325, -0.19584, 46.898523], [5.520355, 2.76572, 30.263525], [5.520355, 2.70044, 38.581024], [5.520355, 2.63516, 46.898523]]}, "structure_after_relaxing_A": {"symbols": ["O", "O", "O", "O", "O", "O", "O", "O", "O", "O", "O", "O", "O", "O", "O", "O", "O", "O", "O", "O", "O", "O", "O", "O", "O", "O", "O", "O", "O", "O", "O", "O", "O", "Sn", "Sn", "Sn", "Ti", "Ti", "Ti", "Ti", "Ti", "Sn", "Sn", "Sn", "Pb", "Pb", "Pb", "Pb", "Pb", "Pb", "Pb", "Pb", "Pb", "Pb", "Pb", "O", "O", "O", "O", "O", "O", "O", "O", "O", "O", "O", "O", "O", "O", "O", "O", "O", "O", "O", "O", "O", "O", "O", "O", "O", "O", "O", "O", "O", "O", "O", "O", "O", "O", "O", "O", "O", "O", "O", "Sn", "Sn", "Sn", "Sn", "Sn", "Sn", "Sn", "Sn", "Sn", "Sn", "Sn", "Sn", "Sn", "Pb", "Pb", "Pb", "Pb", "Pb", "Pb", "Pb", "Pb", "Pb", "Pb", "Pb", "Pb", "Pb"], "cell": [[5.662, 0.0, 0.0], [0.0, 5.662, 0.0], [-0.07766, -0.21216, 48.977898]], "positions": [[1.070994, 1.484793, 48.74411], [1.36568, 1.500581, 7.759483], [1.348538, 1.489541, 15.735019], [4.128222, 1.389417, 8.201399], [4.118694, 1.426988, 16.160008], [1.62797, 4.335573, 48.855203], [1.477299, 4.272583, 7.759347], [1.413499, 4.255248, 15.750972], [4.23984, 4.161419, 8.201263], [4.164513, 4.209379, 16.188652], [0.241135, 0.078475, 2.020338], [0.242288, 0.007151, 10.024642], [0.14672, -0.006389, 18.009362], [2.578696, 2.732151, 1.978417], [2.518112, 2.838151, 9.926291], [2.487623, 2.837741, 17.904223], [1.424417, 1.352521, 4.218452], [1.283102, 1.441583, 12.191586], [1.363207, 1.289578, 20.143376], [4.31797, 1.416557, 3.851375], [4.18256, 1.330419, 11.749669], [4.272389, 1.446793, 19.833836], [1.363615, 4.251627, 4.160054], [1.39472, 4.331581, 12.19145], [1.190378, 4.162126, 20.078701], [4.27504, 4.294471, 3.799916], [4.294179, 4.220417, 11.749533], [4.094467, 4.346042, 19.746426], [5.406052, -0.029726, 5.940533], [5.334992, -0.007151, 13.916477], [3.088451, 2.830394, 6.048474], [3.059168, 2.823849, 14.014829], [2.986817, 2.934651, 21.988188], [0.005304, 0.017072, -0.040767], [5.63376, 0.0, 7.980373], [5.602923, 0.011068, 15.957847], [2.80276, 2.831, 7.980373], [2.779308, 2.816436, 15.954974], [5.614162, 0.008087, 4.005065], [5.61964, 0.0, 11.97056], [5.630264, 0.008136, 19.949397], [2.840124, 2.839268, 4.015196], [2.78864, 2.831, 11.97056], [2.738765, 2.807409, 19.942557], [2.76835, 5.702101, 2.011064], [2.837, -0.021586, 9.972162], [2.842288, -0.068099, 17.95182], [5.688863, 2.816641, 2.03664], [5.5854, 2.809414, 9.97877], [5.580306, 2.871893, 17.983113], [2.738959, 0.033245, 5.988964], [2.74028, 0.021586, 13.968957], [0.022474, 2.865305, 5.977825], [-0.00812, 2.852586, 13.962349], [5.542465, 2.877555, 21.937208], [1.056148, 1.670452, 23.863352], [1.064647, 1.605487, 32.235949], [1.064218, 1.538658, 40.506406], [3.874671, 1.096496, 24.08559], [3.895647, 1.062313, 32.449849], [3.887253, 0.996988, 40.733977], [3.963826, 1.147489, 0.02483], [1.624364, 4.504361, 23.965055], [1.611033, 4.436487, 32.235949], [1.601002, 4.370189, 40.584587], [4.44183, 3.945648, 24.198346], [4.442033, 3.893313, 32.449849], [4.42749, 3.838829, 40.775062], [4.523275, 3.984245, 0.132793], [0.13914, 0.098849, 26.101914], [0.149996, -0.09792, 34.422274], [0.129948, -0.01976, 42.719522], [2.541558, 2.650128, 26.11252], [2.525684, 2.73308, 34.422274], [2.532664, 2.540983, 42.719068], [1.606961, 1.094777, 28.34134], [1.611033, 1.029673, 36.608599], [1.584536, 0.997729, 44.955766], [4.446179, 1.63227, 28.126884], [4.442033, 1.572847, 36.394698], [4.432751, 1.512985, 44.741126], [1.073644, 3.924155, 28.240862], [1.064647, 3.860673, 36.608599], [1.068171, 3.812435, 44.835293], [3.912652, 4.450208, 28.043326], [3.895647, 4.403847, 36.394698], [3.91063, 4.333336, 44.616594], [5.353212, -0.131049, 21.950724], [5.371369, -0.160213, 30.2644], [5.356684, -0.13056, 38.581024], [5.361493, -0.330058, 46.86411], [2.974121, 2.850951, 30.265039], [2.980996, 2.70044, 38.581024], [2.975246, 2.793243, 46.853508], [5.58214, -0.026365, 24.019116], [5.58434, -0.0816, 32.342899], [5.57857, -0.144935, 40.650511], [2.754518, 2.801308, 24.044592], [2.75334, 2.7494, 32.342899], [2.7468, 2.688149, 40.649394], [2.828086, 2.846575, -0.066615], [5.589187, -0.053477, 28.183943], [5.58434, -0.11424, 36.501649], [5.579371, -0.169766, 44.791343], [2.75681, 2.772974, 28.189703], [2.75334, 2.71676, 36.501649], [2.751896, 2.664354, 44.785309], [2.697316, 0.004102, 26.09162], [2.689355, -0.09792, 34.422274], [2.690287, -0.105628, 42.702044], [-0.021786, 2.736267, 26.129666], [-0.013675, 2.73308, 34.422274], [-0.02626, 2.620467, 42.73463], [2.830692, -0.066088, 21.960268], [2.819034, -0.109469, 30.27036], [2.817325, -0.13056, 38.581024], [2.805347, -0.225998, 46.877004], [5.529193, 2.808578, 30.258446], [5.520355, 2.70044, 38.581024], [5.53453, 2.701082, 46.829467]]}}, "run_times": ["r²SCAN relaxation of a strained layer in the DFT code, 4 runs (20 atoms): 45 to 148 s each on 16 vCPUs (AMD EPYC, Intel Xeon).", "r²SCAN bands and permittivity of a strained layer in the DFT code, 2 runs (20 atoms): 98 to 151 s each on 16 vCPUs (AMD EPYC).", "r²SCAN, HSE06, dielectric-dependent hybrid and spin–orbit levels of a strained layer in the DFT code, 2 runs (20 atoms): 130 to 155 s each on 16 vCPUs (AMD EPYC).", "r²SCAN relaxation of the superlattice (120 atoms): 528 s on 16 vCPUs (Intel Xeon)."]}